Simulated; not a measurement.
{"formula": "TiRuRhSn", "space_group": "F-43m", "property": "relaxed structure and formation energy", "method": {"name": "r²SCAN", "program": "dft", "known_error": "On alloys and other crystals with few anions or none in our tests, it missed measured formation enthalpies by 0.05 eV per atom and volumes by 1.5% on average. Its competing phases and elements may have used any of our builds. Put on one zero, their energies agreed within 0.13 meV per atom in nine of ten, but about one magnetic run in fifty ended in another state."}, "notes": ["A learned potential took the relaxation's first steps, and DFT finished it. No distortion of lower symmetry was looked for, except any that an order of spins or orbitals brings, so the crystal may be unstable against one.", "The values with spin–orbit coupling rest on a further run, with no atom moved and the spins started along c. All the others leave it out.", "The hull is built from a list of measured and predicted phases of these elements, in the same method. Most of those were relaxed by a learned potential and then loosely by DFT, which in a few left the potential's cell as it was.", "In our tests the cohesive energies of 22 transition metals missed by 0.4 eV per atom on average, and a compound carries its elements' errors in proportion.", "The states at the Fermi level are averaged over about 0.1 eV.", "Our list of phases has no other structure of this formula, so none was compared.", "r²SCAN puts grey tin, the reference for Sn, about 0.1 eV per atom too far below white tin, the metal (against the real difference in Mehl et al., arXiv:2010.07168). So a metal's formation energy can be about 0.1 eV too high for each Sn atom, as our fit to measured intermetallics also finds, with a wide scatter. That changes its energy above the hull only where elemental Sn is a competing phase.", "The magnetic orders were compared without spin–orbit coupling, which is strong on Ru and Rh, and can change which is lowest.", "r²SCAN can give a metal moments that are too large, or that the real one lacks, and can choose the wrong order."], "structure": {"cell": {"a": 6.289}, "sites": [["Ti", "4a", 0, 0, 0], ["Ru", "4c", 0.25, 0.25, 0.25], ["Rh", "4d", 0.75, 0.75, 0.75], ["Sn", "4b", 0.5, 0.5, 0.5]], "relaxed_in": "r²SCAN", "before_relaxation": {"source": "a calculated one from the Alexandria database", "space_group": "F-43m", "cell": {"a": 6.327}, "sites": [["Ti", "4a", 0, 0, 0], ["Ru", "4c", 0.25, 0.25, 0.25], ["Rh", "4d", 0.75, 0.75, 0.75], ["Sn", "4b", 0.5, 0.5, 0.5]]}}, "values": {"formation_energy_eV_per_atom": -0.639, "energy_above_hull_meV_per_atom": 76, "cohesive_energy_eV_per_atom": 5.56, "band_gap_eV": 0.0, "states_at_fermi_level_per_eV_per_atom": 0.47, "unenhanced_sommerfeld_coefficient_mJ_per_K2_per_mol_of_atoms": 1.11, "density_g_per_cm3": 9.9, "volume_Å3_per_atom": 15.55, "magnetic_order": "ferromagnetic", "kind_of_order_is_decided_in_this_method": false, "net_moment_μB_per_formula_unit": 1.0, "formation_energy_with_spin_orbit_eV_per_atom": -0.636, "band_gap_with_spin_orbit_eV": 0.0, "states_at_fermi_level_with_spin_orbit_per_eV_per_atom": 0.48, "dimensions_of_bonding": 3, "is_polar": false, "nearest_neighbours_Å": {"Ru–Sn": 2.72, "Ti–Rh": 2.72, "Ti–Ru": 2.72}, "neighbours": {"Ti": "4 Ru at 2.72 Å, 4 Rh at 2.72 Å and 6 Sn at 3.14 Å", "Ru": "4 Sn at 2.72 Å, 4 Ti at 2.72 Å and 6 Rh at 3.14 Å", "Rh": "4 Ti at 2.72 Å, 4 Sn at 2.72 Å and 6 Ru at 3.14 Å", "Sn": "4 Ru at 2.72 Å, 4 Rh at 2.72 Å and 6 Ti at 3.14 Å"}, "lowest_mixture_of_other_formulas": [{"formula": "Rh2TiSn", "space_group": "I4/mmm", "share_of_atoms": 0.5, "formation_energy_eV_per_atom": -0.783, "structure_is_from": "OQMD"}, {"formula": "Ru2TiSn", "space_group": "Fm-3m", "share_of_atoms": 0.5, "formation_energy_eV_per_atom": -0.648, "structure_is_from": "the Materials Project"}], "energy_above_that_mixture_meV_per_atom": 76, "lower_form_from_the_search_of_magnetic_orders": {"space_group": "I-4m2", "cell": {"a": 4.246, "c": 6.858}, "sites": [["Ti", "2a", 0, 0, 0], ["Ru", "2c", 0, 0.5, 0.25], ["Rh", "2d", 0, 0.5, 0.75], ["Sn", "2b", 0, 0, 0.5]]}}, "notes_on_the_results": {"notes": ["The search of orders reached a lower form with another magnetic state, so the kind of order isn't decided.", "The search of magnetic orders also led to another form, with space group I-4m2 and 15.45 Å³ per atom, which is 30 meV per atom lower, and which the energy above the hull doesn't count. That form has no moments.", "Neighbours in that form: Ti has 4 Ru at 2.73 Å, 4 Rh at 2.73 Å and 4 Sn at 3.00 Å. Ru has 4 Ti at 2.73 Å, 4 Sn at 2.73 Å and 4 Rh at 3.00 Å. Rh has 4 Ti at 2.73 Å, 4 Sn at 2.73 Å and 4 Ru at 3.00 Å. Sn has 4 Ru at 2.73 Å, 4 Rh at 2.73 Å and 4 Ti at 3.00 Å.", "The other values and the later notes are of the crystal, and not of that form.", "The formation energy is relative to ω-Ti (lower in r²SCAN than its usual form), hcp Ru, fcc Rh and grey Sn."]}, "run_times": {"relaxation_and_ground_state": ["The learned potential PET-MAD, first guess at the structure, which DFT may not use (4 atoms): 13 s on 4 vCPUs (AMD EPYC).", "r²SCAN single point, 11 runs: from 5 s (4 atoms, 5×5×5 k-mesh, spin-polarised) to 65 s (8 atoms, 512 k-points, spin-polarised, light settings) on 4 vCPUs (Intel Xeon), summing to 5.0 min.", "r²SCAN single point, 4 runs (spin-polarised): from 15 s (16 atoms, 256 k-points, light settings) to 48 s (16 atoms, 864 k-points) on 16 vCPUs, summing to 2.0 min.", "r²SCAN relaxation, 2 runs: 11 s (4 atoms, 9×9×9 k-mesh, spin-polarised, 4 steps) and 13 s (8 atoms, 294 k-points, 2 steps) on 4 vCPUs (Intel Xeon).", "r²SCAN relaxation, 6 runs (spin-polarised): from 10 s (4 atoms, 15×15×15 k-mesh, 3 steps) to 47 s (8 atoms, 1,728 k-points, 6 steps) on 16 vCPUs (AMD EPYC), summing to 2.3 min.", "r²SCAN single point (8 atoms, 512 k-points, spin-polarised, light settings): 1.8 min on 4 vCPUs (Intel Xeon).", "r²SCAN single point with band energies, 3 runs (4 atoms, 3,456 k-points, spin-polarised): from 19 s (bands at 8 k-points) to 26 s (bands at 132 k-points) on 4 vCPUs (Intel Xeon), summing to 66 s.", "r²SCAN single point with density of states (4 atoms, 13×13×13 k-mesh, spin-polarised): 21 s on 4 vCPUs (Intel Xeon).", "r²SCAN+SOC single point with density of states (4 atoms, 13×13×13 k-mesh): 44 s on 16 vCPUs (Intel Xeon).", "Together these used 1.9 vCPU-hours."]}}